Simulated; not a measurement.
{"formula": "CuGa2O(SeO3)3", "space_group": "Pmna", "property": "electric field gradients and quadrupole couplings", "method": {"name": "r²SCAN+U (U = 3 eV on Cu)", "program": "dft", "known_error": "In our tests on 74 crystals, none a known magnet or with a U, 83 quadrupole couplings lay typically 10% from the measured ones, but small ones can be far off, and in four salts with nearly degenerate d orbitals Fe's Mössbauer splittings were mostly 1.6 to 3 times too large."}, "notes": ["The gradients are for atoms at rest. Vzz is the tensor's principal value of largest size. A coupling is the size of eQVzz/h, for the isotope's tabulated quadrupole moment Q (Stone, IAEA, INDC(NDS)-0833, 2021). A site's number counts its element's sites in the structure's order.", "The gradients are those of the magnetic state, whose order, uneven filling of the orbitals or slight distortion can give a site a gradient or an asymmetry that the structure's symmetry forbids. Where it makes a site's atoms differ, the largest is given. An NQR line leaves out the hyperfine field of that order, which would split it.", "The remaining notes are on the crystal's structure and ground state.", "In our tests on ten oxides and oxychlorides of divalent Cu, the gap in r²SCAN with a U missed measured ones by 0.4 eV on average, and was from 1.0 too narrow to 0.4 too wide.", "r²SCAN+U can choose the wrong magnetic order, or give one to a crystal that really has none."], "caution": "Some of these results are doubtful; see the notes after them.", "values": {"sites": {"Cu": {"Vzz_1e21_V_per_m2": 21.0, "asymmetry": 0.27, "Vzz_axis": "towards a neighbouring O", "isotope": "63Cu", "quadrupole_coupling_size_MHz": 112, "highest_NQR_line_MHz": 56.6}, "Ga1": {"Vzz_1e21_V_per_m2": -9.53, "asymmetry": 0.13, "isotope": "69Ga", "quadrupole_coupling_size_MHz": 39.4, "highest_NQR_line_MHz": 19.8}, "Ga2": {"Vzz_1e21_V_per_m2": -9.36, "asymmetry": 0.43, "isotope": "69Ga", "quadrupole_coupling_size_MHz": 38.7, "highest_NQR_line_MHz": 20.0}, "Se1": {"Vzz_1e21_V_per_m2": -38.6, "asymmetry": 0.14}, "Se2": {"Vzz_1e21_V_per_m2": -38.4, "asymmetry": 0.12}, "Se3": {"Vzz_1e21_V_per_m2": -36.6, "asymmetry": 0.13}, "O1": {"Vzz_1e21_V_per_m2": 13.1, "asymmetry": 0.46, "isotope": "17O", "quadrupole_coupling_size_MHz": 8.08, "highest_NQR_line_MHz": 2.33}, "O2": {"Vzz_1e21_V_per_m2": 13.0, "asymmetry": 0.39, "isotope": "17O", "quadrupole_coupling_size_MHz": 8.07, "highest_NQR_line_MHz": 2.35}, "O3": {"Vzz_1e21_V_per_m2": -10.4, "asymmetry": 0.18, "isotope": "17O", "quadrupole_coupling_size_MHz": 6.42, "highest_NQR_line_MHz": 1.91}, "O4": {"Vzz_1e21_V_per_m2": 13.0, "asymmetry": 0.84, "isotope": "17O", "quadrupole_coupling_size_MHz": 8.03, "highest_NQR_line_MHz": 2.18}, "O5": {"Vzz_1e21_V_per_m2": 14.5, "asymmetry": 0.31, "isotope": "17O", "quadrupole_coupling_size_MHz": 8.97, "highest_NQR_line_MHz": 2.64}, "O6": {"Vzz_1e21_V_per_m2": 14.1, "asymmetry": 0.36, "isotope": "17O", "quadrupole_coupling_size_MHz": 8.71, "highest_NQR_line_MHz": 2.55}, "O7": {"Vzz_1e21_V_per_m2": 14.4, "asymmetry": 0.22, "isotope": "17O", "quadrupole_coupling_size_MHz": 8.92, "highest_NQR_line_MHz": 2.65}}}, "structure": {"cell": {"a": 6.598, "b": 9.749, "c": 13.109}, "sites": [["Cu", "4g", 0.25, 0.1677, 0.25], ["Ga", "4g", 0.25, 0.7215, 0.25], ["Ga", "4h", 0, 0.4935, 0.624], ["Se", "4h", 0, 0.0513, 0.8793], ["Se", "4h", 0, 0.1955, 0.4687], ["Se", "4h", 0, 0.4233, 0.1324], ["O", "4h", 0, 0.0482, 0.2294], ["O", "4h", 0, 0.3685, 0.2585], ["O", "4h", 0, 0.3337, 0.7034], ["O", "4h", 0, 0.3757, 0.4846], ["O", "8i", 0.1979, 0.4639, 0.8682], ["O", "8i", 0.2014, 0.1558, 0.8589], ["O", "8i", 0.2076, 0.1777, 0.394]], "relaxed_in": "r²SCAN+U (U = 3 eV on Cu)", "starting_structure": "a measured one from the Crystallography Open Database"}, "ground_state": {"method": "r²SCAN+U", "program": "dft", "energy_above_hull_meV_per_atom": 10, "magnetic_order": "antiferromagnetic", "kind_of_order_is_decided_in_this_method": false}, "notes_on_the_results": {"notes": ["By Löwdin's projections, Cu's d orbitals hold 9.24 electrons, and dxy + dx²−y² − (dxz + dyz)/2 − dz² is +0.70, with z along the axis of Vzz. These counts move charge from anions to cations, so they compare only between sites with like neighbours, and to about 0.03 electron. A positive imbalance makes Vzz more positive, but uneven p orbitals, which aren't counted, often outweigh it.", "Where the asymmetry is near 1, Vzz's sign and axis say little.", "The remaining notes are on the crystal's structure and ground state.", "The crystal's relaxation moved far from the starting structure.", "The magnetic order is undecided, since the lowest states are too close to rank with confidence.", "The gap depends on the order: in r²SCAN+U and on the same k-points, another state, with a net moment of 1.0 μB per formula unit, has a gap that is 0.06 eV narrower.", "The electrons with a U may settle in several states, and this is the lowest that a search found in this cell."]}, "run_times": {"this_property": ["r²SCAN+U single point with electric field gradients (64 atoms, 48 k-points, spin-polarised): 7.8 min on 16 vCPUs (AMD EPYC).", "r²SCAN+U single point (64 atoms, 48 k-points, spin-polarised): 5.6 min on 16 vCPUs (AMD EPYC).", "Together these used 3.6 vCPU-hours."]}}